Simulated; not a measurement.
{"formula": "YCu2O4", "space_group": "I4_1/a", "property": "pair of antisites", "of": {"defect": "Cu and Y on each other's sites", "charge": 0}, "method": {"name": "r²SCAN supercell, relaxed in a fixed cell", "program": "dft", "known_error": "It wasn't checked against measurement; in our tests larger cells changed it by up to 0.52 eV, and may change it by more where the two atoms aren't neighbours or leave their sites."}, "notes": ["Two nearby atoms of unlike elements, from among Cu and Y, were exchanged in an antiferromagnetic supercell of 84 atoms that repeats every 10.1 Å, and all atoms were relaxed in the fixed cell.", "Only the neutral defect was calculated, though in a crystal with a gap a charged one may cost less.", "The remaining notes are on the crystal's structure and ground state.", "r²SCAN can choose the wrong magnetic order, or give one to a crystal that really has none."], "caution": "The crystal's structure or ground state is in some doubt; see the notes after the results.", "values": {"energy_to_exchange_two_nearby_atoms_eV": 3.36}, "structure": {"origin_choice": 2, "cell": {"a": 5.637, "c": 9.561}, "sites": [["Y", "4a", 0, 0.25, 0.125], ["Cu", "8d", 0, 0, 0.5], ["O", "16f", 0.1465, 0.0405, 0.3232]], "relaxed_in": "r²SCAN", "starting_structure": "a calculated one from the Alexandria database"}, "ground_state": {"method": "r²SCAN", "program": "dft", "energy_above_hull_meV_per_atom": 0, "magnetic_order": "antiferromagnetic"}, "notes_on_the_results": {"notes": ["The cheapest pair is Cu–Y (3.34 Å), whose exchange takes 3.36 eV.", "The mean distance to the atoms that were nearest to each site goes from 1.92 to 2.19 Å with Y on Cu's site (4 O) and from 2.37 to 2.42 Å with Cu on Y's site (8 O, which end at 2.01 to 3.02 Å). Those atoms are each site's nearest before the swap, and needn't be so afterwards. The distances that shorten by 0.4 Å or more, to under 3.6 Å, are 1 O–Y from 2.78 to 2.25 Å, 1 O–Y from 3.18 to 2.50 Å, 1 Cu–Y from 3.71 to 3.26 Å, 1 O–Y from 3.65 to 3.24 Å, 1 Cu–Cu from 3.85 to 3.42 Å and 1 Cu–O from 3.90 to 3.48 Å. One Y atom moves by 0.6 Å.", "The exchanged atoms' moments: Cu +0.6 μB, against +0.6 on its own site. Each is counted in a sphere whose size follows the atom's shortest bond, so part of a change can come from that. The crystal's gap in r²SCAN is 0.40 eV, and the swap leaves 1.0 electrons in it, about 0.1 eV above the valence band.", "A learned potential (PET-OMat) gave DFT its first guesses, and found no other low minimum by pushing the atoms around this pair, leaving aside any in which it goes back. Also relaxed: Cu–Y (3.42 Å) from its first guess, 0.50 eV higher; Cu–Y (3.40 Å), 0.54 eV higher; Cu–Y (3.42 Å) from a pushed guess, 0.73 eV higher. A further pair was relaxed only with that potential, which puts Cu–Y (3.32 Å) higher, though it can misrank them.", "The remaining notes are on the crystal's structure and ground state.", "In its magnetic order, a distortion strains the crystal by up to 1.8% and shifts atoms by up to 0.05 Å, which is averaged out in the structure that is given.", "Without a U, the gap in r²SCAN of a compound with moments on an open d shell can be several times too narrow."]}, "run_times": {"this_property": ["The learned potential PET-OMat, relaxations of a supercell with an antisite pair (84 atoms, 4 defect positions): 57 s on 16 vCPUs (Intel Xeon).", "r²SCAN relaxation in a fixed cell, 5 runs (84 atoms, 12 k-points, spin-polarised): from 82 s (6 steps) to 3.1 min (5 steps) on 16 vCPUs, summing to 11 min.", "r²SCAN single point, 9 runs (spin-polarised): from 16 s (14 atoms, 288 k-points) to 5.0 min (84 atoms, 48 k-points) on 16 vCPUs (Intel Xeon), summing to 17 min.", "r²SCAN single point (14 atoms, 72 k-points, spin-polarised): 43 s on 4 vCPUs (Intel Xeon).", "Together these used 7.8 vCPU-hours.", "Its runs, timed or not, include those on the perfect crystal."]}}